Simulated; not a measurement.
{"property": "core-level binding energies and their shifts (XPS)", "surface": "fluorinated wurtzite ZnO(10-10), with 11.9 F per nm²", "species": "SiMe3Cl (chlorotrimethylsilane), after a reaction on the surface. It is split into C3H9Si (bonded to the surface's F) and Cl (bonded to the surface's Zn). Within the adsorbate 1 Si–Cl bond opened. Within the slab 1 Zn–F bond opened.", "structure_from": "r²SCAN+rVV10 in our DFT code relaxed it, after a search with a learned potential. That search was for the whole adsorbate and met this product on the way, so other products may lie lower, and the barrier to it wasn't calculated.", "series": ["Core levels of the products of the adsorption of trimethylsilyl compounds, Me3SiX, on fluorinated wurtzite ZnO(10-10), with 11.9 F per nm², changing the group X", "Core levels of the products of the adsorption of SiMe3Cl on fluorinated crystalline oxides, changing the oxide", "Core levels of the products of the adsorption of SiMe3Cl on wurtzite ZnO(10-10), changing how the surface is ended"], "slab": "The slab was cut from the bulk crystal, with 4 bilayers, of which the lowest 2 are held. Some of the top layer's O were each exchanged for two F, at places that were sought with the learned potential PET-MAD and ranked in r²SCAN+rVV10. That layer is an oxyfluoride, with about a quarter of the F below the surface. Its back has the same ending, which is held too. Here its cell has 32 F, 64 Zn, 48 O, Si, 3 C, 9 H and Cl in all, on 1.34 nm², which makes 0.75 of the added species per nm². The clean face is metastable, as a rearranged form of a slab of 144 atoms lies about 1.6 eV lower in r²SCAN+rVV10.", "definition": "A binding energy is the energy that takes one electron out of that atom's core shell, with the other electrons relaxed and the nuclei held, as in the main line of an X-ray photoelectron spectrum (XPS). It counts from the clean face's vacuum level, with the substrate's own lines held where they are on the clean face, as spectra are aligned in practice. A measured spectrum counts from the sample's Fermi level, and so lies several eV lower, so it's the distances between the lines here, the substrate's included, that compare with one. A shift is this line less the other, so that a positive one is a higher binding energy. Its initial-state part is the change in the depth of the shell's Kohn–Sham level without a hole, and its final-state part is the rest, which is negative where the hole is better screened. Satellites, multiplets and vibrations are left out.", "method": "Plane-wave PAW DFT in VASP 6.6.1, in r²SCAN, HSE06 and PBEsol, all on that one structure, with a cutoff of 450 eV, real-space projectors, Gaussian smearing of 0.05 eV, the Γ point, and the Coulomb kernel cut off across the vacuum. The PAW files are F, Zn, O, Si_GW, C, H and Cl_GW. Each energy is the difference of two self-consistent total energies, with and without the hole (ΔSCF). The hole is spherical and has no spin, and the rest of the core is frozen. The runs have no spin. The electron leaves the slab. Our own classical correction turns the thin slab, with a hole in every cell, into a thick solid with one hole. It treats the hole as a charge in a layered dielectric (after Komsa and Pasquarello, Phys. Rev. Lett. 110, 095505, 2013), whose permittivity is the slab's own answer to a field in r²SCAN. With a hole the bands' fillings are held, with few or no empty bands, so VASP's warnings of too few bands and of their order are expected. The energy is minimised until a step gains under 3 meV, or for at most 16 steps (twice, if those still gain over 30), in PBEsol from the ground state's orbitals, and then in each other functional from the last one's. That aims at the state which grows out of the ground state, though where the hole pulls an empty level down, electrons can drift into it. Charges are Bader's, from critic2, and count the hole's own. They're only a rough guide to a shift, since a hole makes its atom's basin swell, and the border between two atoms of one element moves easily. So a species' gain of Bader electrons overstates what the hole draws from the slab, most of all where its atom is bonded to the surface. A bond here is a distance within about 0.4 Å of the sum of two covalent radii. For H that is 0.3 Å, so a line's fragment may be named without an H that bridges to the surface.", "scale": "The calculation gives only differences, so each functional is made to match one measured line of each element, which no shift depends on: Si 2p3/2 at 107.1 eV in SiH4 gas (our estimate from the 107.3 eV that Ozaki et al., 2016 give for Si 2p, which we take for the doublet's centre); Cl 2p3/2 at 207.39 eV in HCl gas (as given by Beach, 1985); C 1s at 290.84 eV in CH4 gas (as given by Wang and Chong, 2025); Zn 2p3/2 at 1021.8 eV from the Fermi level in zinc (as given by the X-Ray Data Booklet), with HSE06 made to match r²SCAN on ZnMe2 gas instead; F 1s at 694.31 eV in HF gas (as given by Beach, 1985); O 1s at 539.9 eV in H2O gas (as given by Ozaki et al., 2016). ", "known_errors": "Our lab check was on OH, water and small molecules on oxides, half of them on TiO₂. r²SCAN missed 14 measured shifts between two lines of one element in one sample by 0.30 eV on average, or 11% of their mean size (HSE06 by 0.31 eV and PBEsol by 0.29 eV), and by 1.1 at most, and had the right sign in 14 of the 14 of 0.2 eV or more. It missed 4 distances between lines of unlike elements by 0.34 eV on average, or 0.16% (HSE06 by 0.26 eV and PBEsol by 0.53 eV), and by 0.5 at most. That met our own marks. It had no case like this one, with such a species on this sort of substrate, so these values' errors may be larger. The scale of Zn is set in a metallic crystal, and carries over to other materials less well. On such scales r²SCAN's binding energies of gases were off from measurements by -0.1 to +0.1 eV for Sn, -1.2 to -0.3 eV for Ti, -1.1 to -0.3 eV for Cr, +0.3 to +0.4 eV for Fe and +0.2 to +0.9 eV for Co (at most 0.3%), and no other element was tested. A distance between such a line and another element's has that error too, and shifts between like compounds should be surer. On the molecules by which we chose the PAW files, r²SCAN's shifts differed on average from those of all-electron PySCF, whose whole core relaxes, by 0.18 eV for Si (7%; 6 molecules; 0.11 eV in the final-state part alone), 0.09 eV for Cl (3%; 7 molecules; 0.03 eV in the final-state part alone), 0.05 eV for C (1%; 10 molecules; 0.03 eV in the final-state part alone), 0.14 eV for Zn (6%; 3 molecules; 0.29 eV in the final-state part alone), 0.03 eV for F (3%; 8 molecules; 0.01 eV in the final-state part alone) and 0.03 eV for O (2%; 8 molecules; 0.05 eV in the final-state part alone). In tests on a few insulators and semiconductors, a line moved by 0.03 eV on average and 0.16 at most with the holes twice as far apart, at the same coverage (21 holes, in PBEsol); by 0.03 eV on average and 0.10 at most with a thicker slab (9 holes, in PBEsol); by 0.01 eV on average and 0.08 at most with a finer k-mesh (15 holes, in PBEsol); by 0.03 eV on average and 0.13 at most with a cutoff of 600 eV and exact projectors (9 holes, in r²SCAN). Between our thin slabs of one compound, the distance of the substrate's own lines from each other varies by up to about 0.4 eV (0.7 in SrTiO₃). No shift of a surface species from a free molecule was checked against measurements, and such a one also has the error of the face's vacuum level. The lines are for this coverage, and include the field of the species in the other cells. In three PBEsol tests outside metals, a quarter of the coverage moved a line by 0.14 to 0.37 eV, or 14 to 27% of the species' change to the vacuum level. A line also depends on its structure: bonds 0.02 Å shorter moved one molecule's Hf 4f by 0.22 eV.", "substrate": {"about": "Its own lines are of a hole on one atom near the clean slab's middle, which is only 6 Å under its outermost atoms, moved by their initial-state shifts to the mean of that element's atoms there.", "binding_energy_eV": {"Zn 2p3/2": {"r²SCAN": 1027.9, "HSE06": 1028.14, "PBEsol": 1027.7}, "O 1s": {"r²SCAN": 537.17, "HSE06": 537.24, "PBEsol": 537.19}}, "standard_deviation_of_those_atoms'_levels_in_r²SCAN_eV": {"Zn": 0.08, "O": 0.09}, "electronic_permittivity_in_the_slab's_middle_in_r²SCAN": 4.3, "change_of_the_vacuum_level_from_the_clean_face's_in_r²SCAN_eV": -0.69}, "lines": [{"line": "Si 2p3/2", "atom": "Si1", "which_is": "Si in C3H9Si, bonded to 3 C, and to F of the surface", "atoms_like_it_with_itself": 1, "bond_lengths_ang": {"C": [1.85, 1.85, 1.85], "surface F": [1.67]}, "height_over_the_clean_face's_outermost_heavy_atom_ang": 1.7, "binding_energy_eV": {"r²SCAN": 107.22, "HSE06": 107.34, "PBEsol": 107.06}, "shifts": [{"from": "free SiMe3Cl's Si bonded to 3 C and Cl", "eV": {"r²SCAN": 0.31, "HSE06": 0.39, "PBEsol": 0.17}, "initial-state_part_in_r²SCAN_eV": 0.92, "final-state_part_in_r²SCAN_eV": -0.61}], "in_r²SCAN": {"bader_charge_without_and_with_the_hole_e": [2.9, 2.08], "species'_gain_of_bader_electrons_with_the_hole": 0.18, "correction_for_the_hole's_images_already_included_eV": 3.1}}, {"line": "Cl 2p3/2", "atom": "Cl2", "which_is": "Cl, bonded to 2 Zn of the surface", "atoms_like_it_with_itself": 1, "bond_lengths_ang": {"surface Zn": [2.29, 2.33]}, "height_over_the_clean_face's_outermost_heavy_atom_ang": 0.5, "binding_energy_eV": {"r²SCAN": 205.15, "HSE06": 205.22, "PBEsol": 205.1}, "shifts": [{"from": "free SiMe3Cl's Cl bonded to Si", "eV": {"r²SCAN": -0.17, "HSE06": -0.08, "PBEsol": -0.22}, "initial-state_part_in_r²SCAN_eV": 1.32, "final-state_part_in_r²SCAN_eV": -1.49}], "in_r²SCAN": {"bader_charge_without_and_with_the_hole_e": [-0.6, 0.07], "species'_gain_of_bader_electrons_with_the_hole": 0.29, "correction_for_the_hole's_images_already_included_eV": 2.81}}, {"line": "C 1s", "atom": "C3", "which_is": "C in C3H9Si, bonded to 3 H and Si", "atoms_like_it_with_itself": 3, "bond_lengths_ang": {"H": [1.09, 1.09, 1.09], "Si": [1.85]}, "height_over_the_clean_face's_outermost_heavy_atom_ang": 2.4, "binding_energy_eV": {"r²SCAN": 289.98, "HSE06": 290.08, "PBEsol": 289.93}, "shifts": [{"from": "free SiMe3Cl's C bonded to 3 H and Si", "eV": {"r²SCAN": -0.17, "HSE06": -0.08, "PBEsol": -0.27}, "initial-state_part_in_r²SCAN_eV": 0.63, "final-state_part_in_r²SCAN_eV": -0.8}], "in_r²SCAN": {"bader_charge_without_and_with_the_hole_e": [-0.76, -1.42], "species'_gain_of_bader_electrons_with_the_hole": 0.1, "correction_for_the_hole's_images_already_included_eV": 3.16}}, {"line": "Zn 2p3/2", "atom": "Zn4", "which_is": "surface Zn bonded to 2 F and O, and to Cl of the species", "atoms_like_it_with_itself": 1, "bond_lengths_ang": {"F": [1.93, 2.16], "O": [2.03], "species Cl": [2.33]}, "height_over_the_clean_face's_outermost_heavy_atom_ang": -1.2, "binding_energy_eV": {"r²SCAN": 1028.69, "HSE06": 1028.91, "PBEsol": 1028.38}, "shifts": [{"from": "the substrate's own line", "eV": {"r²SCAN": 0.79, "HSE06": 0.77, "PBEsol": 0.68}, "initial-state_part_in_r²SCAN_eV": 0.08, "final-state_part_in_r²SCAN_eV": 0.71}], "in_r²SCAN": {"bader_charge_without_and_with_the_hole_e": [1.41, 2.0], "correction_for_the_hole's_images_already_included_eV": 2.67}}, {"line": "F 1s", "atom": "F5", "which_is": "surface F bonded to Si of the species", "atoms_like_it_with_itself": 1, "bond_lengths_ang": {"species Si": [1.67]}, "height_over_the_clean_face's_outermost_heavy_atom_ang": 0.0, "binding_energy_eV": {"r²SCAN": 692.19, "HSE06": 692.19, "PBEsol": 691.98}, "in_r²SCAN": {"bader_charge_without_and_with_the_hole_e": [-0.87, -0.07], "correction_for_the_hole's_images_already_included_eV": 2.91}}, {"line": "Zn 2p3/2", "atom": "Zn6", "which_is": "surface Zn bonded to 2 O and F, and to Cl of the species", "atoms_like_it_with_itself": 1, "bond_lengths_ang": {"O": [1.9, 2.08], "F": [1.95], "species Cl": [2.29]}, "height_over_the_clean_face's_outermost_heavy_atom_ang": -1.2, "binding_energy_eV": {"r²SCAN": 1028.16, "HSE06": 1028.37, "PBEsol": 1027.95}, "shifts": [{"from": "the substrate's own line", "eV": {"r²SCAN": 0.26, "HSE06": 0.24, "PBEsol": 0.26}, "initial-state_part_in_r²SCAN_eV": -0.18, "final-state_part_in_r²SCAN_eV": 0.44}], "in_r²SCAN": {"bader_charge_without_and_with_the_hole_e": [1.32, 1.89], "correction_for_the_hole's_images_already_included_eV": 2.65}}], "agreement_of_the_functionals": {"shifts_whose_sign_they_agree_on": 3, "shifts_whose_sign_they_disagree_on": 0, "other_shifts_within_0.1_eV_of_zero_in_one_or_more": 2, "their_mean_span": "0.14 eV, or 40% of the shifts' mean size"}, "clean_face's_top_atoms'_binding_energies_in_r²SCAN_eV": ["F bonded to 2 Zn, 0.0 Å deep: 690.70", "Zn bonded to 2 O and 2 F, 1.2 Å deep: 1028.17", "F bonded to 3 Zn, 1.9 Å deep: 691.98", "Zn bonded to 3 F and O, 1.4 Å deep: 1028.73", "Zn bonded to 3 O and F, 2.6 Å deep: 1027.94", "F bonded to 2 Zn, 0.6 Å deep: 691.15"], "structure": {"about": "In Å, with z along the outward normal. The atoms with lines are numbered, and the rest of the species and the slab's nearest atoms follow.", "cell_ang": [[12.903, 0.0, 0.0], [0.0, 10.392, 0.0], [0.0, 0.0, 27.0]], "atoms": ["Si1 0.00 0.00 0.00", "Cl2 -1.64 2.94 -1.19", "C3 0.86 1.44 0.78", "Zn4 -0.20 2.23 -2.87", "F5 -0.14 0.29 -1.63", "Zn6 -3.18 2.56 -2.84", "C 1.05 -1.52 0.17", "H 1.27 -1.67 1.22", "H 0.55 -2.41 -0.20", "H 2.00 -1.41 -0.36", "C -1.73 -0.27 0.60", "H -1.72 -0.54 1.66", "H -2.35 0.61 0.48", "H -2.18 -1.10 0.05", "H 0.31 2.37 0.70", "H 1.01 1.22 1.84", "H 1.85 1.59 0.33", "O -3.45 4.32 -3.51", "F 1.62 2.23 -2.21", "F -4.93 1.99 -2.21", "O -1.74 1.78 -4.11", "F -0.14 4.24 -3.67", "F 1.11 1.54 -4.61", "F 1.55 -3.28 -2.30", "F -1.55 -2.84 -1.70", "F -0.15 -1.12 -3.84", "F -5.27 1.59 -4.66", "Zn -0.19 -3.02 -3.09", "Zn 3.33 -2.70 -2.86", "Zn -1.91 5.01 -4.31", "Zn -1.88 -0.15 -4.27", "O 3.06 -0.89 -3.40", "Zn -4.91 4.87 -4.44", "Zn 1.59 -0.39 -4.40", "F 4.86 -2.82 -1.67", "Zn -3.12 -2.70 -2.87", "Zn -1.78 2.38 -6.01", "Zn 1.60 4.80 -4.38", "Zn -6.64 2.25 -3.04", "O -3.38 -0.89 -3.42"]}, "run_times": ["the ground state of a slab in VASP, in PBEsol and then r²SCAN and then HSE06, with its answer to a field (158 atoms): 4,279 s on 16 vCPUs (Intel Xeon).", "a core hole of a slab in VASP, in PBEsol and then r²SCAN and then HSE06, 6 runs (158 atoms): 3,207 to 5,651 s each on 16 vCPUs (AMD EPYC, Intel Xeon)."]}